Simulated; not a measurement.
{"material": "amorphous B₀.₆Al₀.₄O₁.₅ on SiGe", "family": "amorphous insulators on silicon, germanium and other cubic channels", "design": {"channel": "SiGe", "host": "B", "guest": "Al", "share": 0.4, "nitrogen": 0}, "what": "one cell of amorphous B₀.₆Al₀.₄O₁.₅", "formula": "Al20B30O75", "method": "Quenched from the melt with the learned potential PET-MAD, which also gave the vibrations, and relaxed with its cell in r²SCAN (our DFT code). The gap with vibrations is from one snapshot, so its difference from the gap at rest is noisy. A gap is at Γ. It passes over one filled level for every 20 anions, and up to as many empty ones that are spread over fewer than ten atoms. The optical permittivity is from r²SCAN in VASP.", "check_against_measurements": {"summary": "This method failed its check, against internal photoemission from one group on 12 channels and photoemission from seven groups on silicon. Between channels, a change in the insulator's conduction edge over the channel's valence edge was 0.68 eV off (root mean square), where 0.5 was allowed and predicting no change gives 0.70. A change of insulator was 0.69 eV off for electrons, against 0.64, and 0.87 for holes, against 0.92. Without silica, both were about twice as far off as predicting no change. Against internal photoemission, the conduction edges of insulators other than silica lay 0.5 eV too low on silicon, on average, and 0.5 eV too high on germanium. Barriers for holes were 0.7 eV too high on average, and Al₂O₃'s and HfO₂'s on silicon 0.9 to 2.3 eV too high. Nine of the alloy channels weren't compared, SiGe among them. The channel's gap, which the barrier for electrons subtracts, is unchecked, as are the density, the permittivity and the bonds.", "properties": {}}, "caveats": ["By our own rule, a cell is partly crystallised if its cations' strongest Bragg peak is over half a perfect crystal's. Glassy ones have 0.15 to 0.4 of it, and some lie between.", "The hybrid's gaps of these glasses can miss those of real films by about 2 eV either way. Silica's is 9.9 eV against a measured 8.9 (Afanas'ev and Stesmans, 2000)."], "quench_ps": 13.8, "partly_crystallised": false, "density_g_cm3": 1.984, "optical_permittivity_zz": 2.187, "gap_ev": {"r2scan": 4.998, "hse06": 6.101, "dielectric_dependent_pbe0": 8.926, "dielectric_dependent_pbe0_with_vibrations": 8.246}, "cations": {"Al": {"anions_around": 4.3, "median_bond_angstrom": 1.786}, "B": {"anions_around": 2.967, "median_bond_angstrom": 1.366}}, "largest_force_left_ev_angstrom": 0.043, "structure_from_learned_potential": {"lattice_angstrom": [[12.007, 0.0, 0.0], [0.0, 12.007, 0.0], [0.0, 0.0, 12.007]], "sites_fractional": [["O", 0.0981, 0.7513, 0.6171], ["O", 0.9273, 0.3296, 0.4323], ["O", 0.0425, 0.8153, 0.7993], ["O", 0.5628, 0.254, 0.9451], ["B", 0.9613, 0.4405, 0.6544], ["B", 0.3479, 0.133, 0.2047], ["Al", 0.7408, 0.959, 0.9595], ["B", 0.9445, 0.7011, 0.3979], ["O", 0.2391, 0.1794, 0.2054], ["O", 0.6054, 0.0093, 0.2227], ["B", 0.1137, 0.8063, 0.7191], ["B", 0.6456, 0.2848, 0.5822], ["B", 0.1152, 0.9217, 0.2324], ["O", 0.6887, 0.8524, 0.4834], ["O", 0.24, 0.3097, 0.6805], ["O", 0.1982, 0.4336, 0.0854], ["O", 0.1597, 0.1143, 0.3857], ["Al", 0.9807, 0.4764, 0.4136], ["B", 0.7242, 0.5533, 0.3368], ["Al", 0.2284, 0.8358, 0.564], ["O", 0.5301, 0.2091, 0.3676], ["B", 0.7003, 0.9573, 0.1992], ["Al", 0.6253, 0.7319, 0.8809], ["Al", 0.3563, 0.5684, 0.3215], ["O", 0.7743, 0.9249, 0.2897], ["Al", 0.762, 0.7981, 0.3791], ["B", 0.6676, 0.1878, 0.9628], ["Al", 0.8332, 0.244, 0.1416], ["O", 0.2233, 0.6213, 0.3254], ["O", 0.0418, 0.4412, 0.2857], ["O", 0.6853, 0.3069, 0.688], ["O", 0.5587, 0.2127, 0.5706], ["O", 0.3771, 0.3811, 0.0388], ["Al", 0.1242, 0.3002, 0.7645], ["O", 0.9572, 0.1451, 0.577], ["B", 0.9555, 0.1813, 0.6918], ["O", 0.6098, 0.9807, 0.6808], ["O", 0.69, 0.6807, 0.0018], ["Al", 0.4836, 0.2926, 0.0769], ["B", 0.7997, 0.315, 0.6924], ["O", 0.6665, 0.0843, 0.9154], ["O", 0.5831, 0.3552, 0.1553], ["O", 0.2743, 0.0808, 0.8248], ["B", 0.545, 0.1635, 0.4688], ["B", 0.8259, 0.674, 0.7979], ["B", 0.7985, 0.6942, 0.0122], ["B", 0.2234, 0.3124, 0.5693], ["O", 0.9312, 0.0862, 0.4046], ["B", 0.1851, 0.3795, 0.9936], ["O", 0.4588, 0.3189, 0.7818], ["O", 0.8567, 0.7059, 0.1058], ["O", 0.9082, 0.6432, 0.7286], ["O", 0.7779, 0.0589, 0.5356], ["O", 0.8987, 0.7198, 0.4982], ["O", 0.0855, 0.7052, 0.2102], ["O", 0.3745, 0.0557, 0.281], ["O", 0.6852, 0.6629, 0.3489], ["O", 0.7376, 0.9303, 0.0989], ["B", 0.5589, 0.66, 0.3861], ["O", 0.8235, 0.5088, 0.3767], ["B", 0.656, 0.3832, 0.2302], ["Al", 0.6553, 0.9741, 0.548], ["B", 0.4477, 0.6241, 0.7812], ["O", 0.955, 0.3258, 0.1464], ["O", 0.4172, 0.9538, 0.8254], ["O", 0.3756, 0.5302, 0.4687], ["O", 0.0347, 0.8259, 0.0353], ["Al", 0.976, 0.66, 0.6067], ["O", 0.1668, 0.9233, 0.3324], ["O", 0.6485, 0.48, 0.2936], ["O", 0.3243, 0.7594, 0.5004], ["O", 0.0487, 0.1777, 0.7492], ["O", 0.4901, 0.6985, 0.8527], ["O", 0.4603, 0.5104, 0.8069], ["B", 0.1816, 0.0013, 0.413], ["O", 0.8635, 0.115, 0.186], ["O", 0.9984, 0.92, 0.2294], ["O", 0.4802, 0.6469, 0.3089], ["B", 0.3162, 0.4309, 0.1194], ["Al", 0.9646, 0.7743, 0.1704], ["O", 0.3494, 0.4686, 0.2167], ["O", 0.8927, 0.7515, 0.3119], ["Al", 0.2669, 0.931, 0.8359], ["O", 0.6339, 0.8799, 0.8929], ["O", 0.2182, 0.859, 0.7161], ["O", 0.4237, 0.1735, 0.1308], ["O", 0.4449, 0.435, 0.6234], ["B", 0.5004, 0.2409, 0.8441], ["Al", 0.0278, 0.2148, 0.4456], ["Al", 0.9543, 0.8301, 0.9102], ["O", 0.1239, 0.2905, 0.5212], ["B", 0.4523, 0.4244, 0.7366], ["Al", 0.8929, 0.0154, 0.2776], ["Al", 0.5698, 0.9861, 0.8131], ["Al", 0.4145, 0.6596, 0.548], ["O", 0.0341, 0.6278, 0.3869], ["O", 0.8568, 0.2241, 0.7294], ["O", 0.0355, 0.4105, 0.7292], ["B", 0.3772, 0.4336, 0.5318], ["Al", 0.7906, 0.3574, 0.3932], ["O", 0.6972, 0.3261, 0.4916], ["O", 0.8691, 0.9411, 0.9046], ["B", 0.0221, 0.345, 0.2329], ["O", 0.1613, 0.3296, 0.9062], ["O", 0.1997, 0.9705, 0.5177], ["O", 0.0712, 0.2458, 0.2905], ["O", 0.9917, 0.5145, 0.5632], ["O", 0.7451, 0.2347, 0.0248], ["Al", 0.515, 0.0707, 0.3129], ["B", 0.3833, 0.0661, 0.8206], ["O", 0.55, 0.6656, 0.4953], ["O", 0.4789, 0.1301, 0.8188], ["O", 0.1763, 0.9187, 0.1383], ["B", 0.1222, 0.6495, 0.2981], ["O", 0.2071, 0.8779, 0.9509], ["O", 0.8677, 0.7046, 0.9101], ["B", 0.8777, 0.089, 0.5096], ["B", 0.1642, 0.1782, 0.2873], ["B", 0.1409, 0.8736, 0.0392], ["O", 0.7526, 0.3192, 0.2526], ["O", 0.3919, 0.6526, 0.6884], ["O", 0.5509, 0.0455, 0.4612], ["O", 0.8513, 0.4087, 0.6533], ["O", 0.7188, 0.6839, 0.7777], ["O", 0.3093, 0.3493, 0.5004]]}, "structure_after_r2scan": {"lattice_angstrom": [[11.978, -0.086, 0.036], [-0.086, 11.976, -0.137], [0.036, -0.137, 12.044]], "sites_fractional": [["O", 0.0915, 0.7612, 0.6078], ["O", 0.9279, 0.3298, 0.4289], ["O", 0.0354, 0.8287, 0.7905], ["O", 0.5652, 0.2514, 0.9467], ["B", 0.9559, 0.4583, 0.6481], ["B", 0.3547, 0.1253, 0.2101], ["Al", 0.735, 0.9493, 0.9748], ["B", 0.9486, 0.6998, 0.3786], ["O", 0.2484, 0.1778, 0.2115], ["O", 0.5936, 0.9614, 0.2412], ["B", 0.1084, 0.8149, 0.712], ["B", 0.6414, 0.2918, 0.5768], ["B", 0.1121, 0.922, 0.2247], ["O", 0.7039, 0.8513, 0.5015], ["O", 0.2352, 0.3396, 0.6814], ["O", 0.2123, 0.4615, 0.0853], ["O", 0.1647, 0.1178, 0.3901], ["Al", 0.9821, 0.4771, 0.4079], ["B", 0.7277, 0.5536, 0.3374], ["Al", 0.2289, 0.8365, 0.56], ["O", 0.5435, 0.1859, 0.3653], ["B", 0.6971, 0.9323, 0.2143], ["Al", 0.6147, 0.7231, 0.8872], ["Al", 0.3618, 0.5694, 0.3264], ["O", 0.7775, 0.9171, 0.3026], ["Al", 0.7743, 0.7937, 0.3954], ["B", 0.6664, 0.1827, 0.9681], ["Al", 0.8345, 0.2389, 0.1426], ["O", 0.2297, 0.6239, 0.3184], ["O", 0.0469, 0.4376, 0.2832], ["O", 0.681, 0.3183, 0.6819], ["O", 0.5593, 0.2118, 0.5678], ["O", 0.376, 0.368, 0.0472], ["Al", 0.1171, 0.3339, 0.7642], ["O", 0.959, 0.1519, 0.5774], ["B", 0.9542, 0.1992, 0.6885], ["O", 0.6233, 0.9836, 0.6934], ["O", 0.6895, 0.6697, 0.9986], ["Al", 0.4844, 0.2833, 0.0824], ["B", 0.7953, 0.3277, 0.6851], ["O", 0.6601, 0.0742, 0.9298], ["O", 0.5858, 0.3502, 0.1557], ["O", 0.2775, 0.0726, 0.8254], ["B", 0.5503, 0.1519, 0.4704], ["B", 0.8095, 0.6801, 0.7846], ["B", 0.7991, 0.6841, 0.0005], ["B", 0.2214, 0.3257, 0.5701], ["O", 0.9347, 0.0841, 0.4059], ["B", 0.1888, 0.4117, 0.9925], ["O", 0.4615, 0.3166, 0.7852], ["O", 0.8664, 0.6897, 0.0878], ["O", 0.8873, 0.662, 0.7058], ["O", 0.776, 0.0699, 0.5343], ["O", 0.8996, 0.7295, 0.478], ["O", 0.0915, 0.7043, 0.2014], ["O", 0.3738, 0.0468, 0.2856], ["O", 0.6909, 0.6621, 0.3598], ["O", 0.7375, 0.9155, 0.112], ["B", 0.5648, 0.662, 0.3954], ["O", 0.8266, 0.5084, 0.3754], ["B", 0.66, 0.383, 0.2278], ["Al", 0.6617, 0.9741, 0.5586], ["B", 0.4306, 0.6179, 0.7908], ["O", 0.9612, 0.3151, 0.146], ["O", 0.4218, 0.9478, 0.8243], ["O", 0.3795, 0.5312, 0.4739], ["O", 0.0363, 0.819, 0.0255], ["Al", 0.9681, 0.6728, 0.5928], ["O", 0.1612, 0.9291, 0.3253], ["O", 0.6525, 0.4838, 0.2868], ["O", 0.3287, 0.7589, 0.5041], ["O", 0.0462, 0.2071, 0.7478], ["O", 0.4782, 0.6837, 0.8697], ["O", 0.4189, 0.5033, 0.8133], ["B", 0.1821, 0.003, 0.4098], ["O", 0.8536, 0.1116, 0.1938], ["O", 0.9955, 0.9172, 0.2207], ["O", 0.4873, 0.6478, 0.3173], ["B", 0.3246, 0.4322, 0.125], ["Al", 0.9672, 0.7655, 0.1583], ["O", 0.3597, 0.4644, 0.2242], ["O", 0.8931, 0.7409, 0.2936], ["Al", 0.2724, 0.9229, 0.8345], ["O", 0.6285, 0.8712, 0.9028], ["O", 0.2174, 0.8597, 0.7115], ["O", 0.4318, 0.1603, 0.1348], ["O", 0.4464, 0.4327, 0.6273], ["B", 0.5016, 0.2387, 0.8463], ["Al", 0.0304, 0.2176, 0.4457], ["Al", 0.9499, 0.8298, 0.9052], ["O", 0.1214, 0.301, 0.523], ["B", 0.4371, 0.4188, 0.7403], ["Al", 0.8917, 0.0112, 0.2781], ["Al", 0.5744, 0.9803, 0.8224], ["Al", 0.4178, 0.6623, 0.5548], ["O", 0.0388, 0.6294, 0.3769], ["O", 0.8527, 0.2389, 0.7222], ["O", 0.0278, 0.4405, 0.728], ["B", 0.3805, 0.4343, 0.535], ["Al", 0.7912, 0.3567, 0.3922], ["O", 0.6903, 0.3344, 0.4858], ["O", 0.8636, 0.9385, 0.9175], ["B", 0.0272, 0.3383, 0.2324], ["O", 0.1556, 0.3667, 0.9047], ["O", 0.2017, 0.9683, 0.5117], ["O", 0.0768, 0.2432, 0.2911], ["O", 0.9881, 0.5266, 0.5546], ["O", 0.7476, 0.2307, 0.0258], ["Al", 0.5132, 0.0437, 0.3247], ["B", 0.3868, 0.0604, 0.82], ["O", 0.5543, 0.6701, 0.5044], ["O", 0.4803, 0.1276, 0.8196], ["O", 0.1755, 0.9164, 0.1315], ["B", 0.1291, 0.6504, 0.2886], ["O", 0.2135, 0.865, 0.9465], ["O", 0.8595, 0.7051, 0.8943], ["B", 0.8786, 0.094, 0.5093], ["B", 0.1711, 0.178, 0.2913], ["B", 0.1434, 0.8666, 0.0325], ["O", 0.7558, 0.3202, 0.251], ["O", 0.393, 0.6561, 0.694], ["O", 0.5487, 0.0325, 0.474], ["O", 0.8475, 0.4204, 0.6439], ["O", 0.7001, 0.6793, 0.775], ["O", 0.3115, 0.3494, 0.5004]]}, "run_times": ["r²SCAN and HSE06 on the channel's crystal in our DFT code (8 atoms): 40 s on 16 vCPUs (AMD EPYC).", "melt, quench and vibrations of the glass with PET-MAD, 6 runs (125 atoms): 2,730 to 4,845 s each on 4 vCPUs (AMD EPYC).", "r²SCAN relaxation of the glass in our DFT code, 6 runs (125 atoms): 120 to 436 s each on 16 vCPUs (AMD EPYC, Intel Xeon).", "levels of the glass in our DFT code, once with HSE06 and twice with dielectric-dependent PBE0, 6 runs (125 atoms): 251 to 324 s each on 16 vCPUs (AMD EPYC, Intel Xeon).", "melt and quench of the insulator on the channel with PET-MAD, 10 runs (254 atoms): 1,006 to 1,495 s each on 16 vCPUs (AMD EPYC).", "r²SCAN relaxation of the stack in our DFT code, 10 runs (254 atoms): 217 to 470 s each on 16 vCPUs (AMD EPYC, Intel Xeon)."]}